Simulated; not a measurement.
{"formula": "W2AlB2", "space_group": "P4/mbm", "property": "optical response and colour of a metal", "method": {"name": "r²SCAN", "program": "dft", "known_error": "In our tests on 21 metals, its reflectance near 633 nm missed the measured one by 4 percentage points in the median, but by 19 to 28 in copper, TiN and AuAl₂, and in an earlier test by 38 in VN."}, "notes": ["The spectrum is that of independent particles, without local fields or spin–orbit coupling. The free electrons' damping isn't calculated, but taken as 0.1 eV. The transitions between bands are smeared by 0.1 eV, and their lifetimes, which would smooth peaks and dips, are left out.", "A reflectance is a flat surface's at normal incidence, and the colour is that of its mirror reflection in daylight. They and ε are means over polarisations. The film is free-standing and has that mean ε, and the sunlight is AM1.5G. The sphere is far smaller than the wavelength, and a value for a range is a mean over photon energy.", "The lowest plasmon is taken as the first energy at which ε₁ rises through zero with an ε₂ under 2, or under 5 if that zero is sharp. The strongest peak of energy loss can lie far higher. Over 8 eV ε₁ often grazes zero, so the plasmon can be many eV wide, and another zero could have counted. Its energy hasn't been tested against measurement."], "structure": {"cell": {"a": 5.859, "c": 3.158}, "sites": [["W", "4g", 0.1748, 0.6748, 0], ["Al", "2b", 0, 0, 0.5], ["B", "4h", 0.3865, 0.8865, 0.5]], "relaxed_in": "r²SCAN", "starting_structure": "a calculated one from the Open Quantum Materials Database"}, "values": {"unscreened_plasma_energy_of_free_electrons_eV": 4.6, "least_unscreened_plasma_energy_over_polarisations_eV": 3.82, "polarisation_of_plasmon_and_onset": "along c", "lowest_plasmon_eV": 23.45, "interband_onset_eV": null, "reflectance_percent": {"450 nm": 45, "550 nm": 43, "633 nm": 46, "650 nm": 46}, "permittivity_at_633_nm": {"ε1": 13, "ε2": 13}, "interband_ε2": {"0.5 eV": 11, "0.75 eV": 8.4, "1 eV": 9.1, "1.25 eV": 9.7, "1.5 eV": 9.5, "2 eV": 12, "3 eV": 24, "5 eV": 11}, "colour_CIELAB": {"L*": 72, "a*": 3, "b*": -2, "C*": 4}, "sunlight_absorbed_by_an_opaque_piece_percent": 53, "daylight_through_a_10_nm_film_percent": 29, "width_of_hyperbolic_range_eV": 0.0, "absorption_of_a_small_sphere_in_water_um2_per_um3": {"400 to 700 nm": 7.1, "700 to 1350 nm": 5.0}, "mean_interband_ε2_from_800_to_2500_nm": 9.1}, "ground_state": {"method": "r²SCAN", "program": "dft", "energy_above_hull_meV_per_atom": 4, "magnetic_order": "none"}, "notes_on_the_results": {"notes": ["The DFT code found the electrons' ground state again for the spectrum, with its own PAW datasets, at the structure that an earlier build had relaxed. Since the spectrum nears the absorption edge of a shell in those datasets' cores, the DFT code then generated new datasets on the fly, with more valence electrons, and repeated the SCF. The spectrum is from those. The spectrum's ε₁ includes, at each photon energy, the part from the empty bands above those that are summed, and from the atoms' cores where their datasets allow that.", "The free electrons' plasma energy is 4.60 eV (3.8 across c and 5.8 along c). The plasmon is given for light polarised along c, where the crystal conducts best. That polarisation's ε₁ first rises through zero at 1.27 eV, but with an ε₂ of 13 that is too damped to count as a plasmon. The lowest zero that is sharp, or has little loss, is the plasmon at 23.45 eV.", "Up to 8 eV, the mean ε₂ of the transitions between bands has a local peak of 25 at 3.4 eV. For light polarised along c, the ε₂ of the transitions between bands is already over 1 at 0.3 eV, the lowest energy that is looked at, so no onset is given. A clear window, in which it stays under 1 just above the plasmon, is looked for only where the plasmon lies under 5 eV.", "At 633 nm, by axis, ε is 20 + 11i across c and −0.48 + 17i along c. Depending on the polarisation, it reflects 44% across c and 51% along c, a contrast of 7 points.", "Between 0.5 and 5 eV, a small sphere of it in water absorbs with its most prominent peak at 1.35 eV, where its cross-section for each volume is 5.8 μm² per μm³ and ε is 2.0 + 12i for the polarisation that absorbs most. By 5 eV that cross-section has risen further, to 42. The sphere's plasmon needs ε₁ near −3.5 and a small ε₂.", "From 3.56 eV to 4.52 eV, ε₁ is negative for one polarisation and positive for another, and that is the widest of several such stretches. But to count as hyperbolic it has to be larger in size than ε₂ in both, and no such range is 0.05 eV wide. Within that stretch it comes nearest at 3.92 eV, where ε is −3.0 + 18i across c and 7.9 + 15i along c."]}, "run_times": {"this_property": ["r²SCAN single point with independent-particle optics (10 atoms, 576 k-points, 58 empty bands, k·p interpolation between 288 of the k-points): 1.8 min on 16 vCPUs (Intel Xeon)."]}}